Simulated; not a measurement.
{"formula": "ScZr4In5", "space_group": "P4/mmm", "property": "a calculation that gave no result", "of": {"calculation": "magnetocrystalline anisotropy", "settings": {"functional": "r2SCAN", "self-consistent": false}}, "method": {"name": "magnetocrystalline anisotropy, for the crystal as relaxed in r²SCAN", "program": "dft"}, "notes": ["The remaining notes are on the crystal's structure and ground state.", "r²SCAN can give a metal moments that are too large, or that the real one lacks, and can choose the wrong order."], "caution": "The crystal's structure or ground state is in some doubt; see the notes after the results.", "structure": {"cell": {"a": 3.151, "c": 22.172}, "sites": [["Sc", "1a", 0, 0, 0], ["Zr", "2g", 0, 0, 0.2009], ["Zr", "2g", 0, 0, 0.3997], ["In", "1d", 0.5, 0.5, 0.5], ["In", "2h", 0.5, 0.5, 0.1001], ["In", "2h", 0.5, 0.5, 0.3003]], "relaxed_in": "r²SCAN", "starting_structure": "a calculated one from the Alexandria database"}, "ground_state": {"method": "r²SCAN", "program": "dft", "energy_above_hull_meV_per_atom": 0, "magnetic_order": "ferromagnetic", "kind_of_order_is_decided_in_this_method": false}, "notes_on_the_results": {"notes": ["The anisotropy is not settled, since the spins' response to spin–orbit coupling could not be solved.", "The remaining notes are on the crystal's structure and ground state.", "The magnetic order is undecided, since the lowest states are too close to rank with confidence."]}, "run_times": {"this_calculation": ["r²SCAN single point with force-theorem magnetic anisotropy, stopped by an error (10 atoms, 196 k-points, spin-polarised): 37 s on 16 vCPUs (AMD EPYC)."]}}